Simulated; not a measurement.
{"formula": "La8Ag2Ga", "space_group": "C2/m", "property": "relaxed structure and formation energy", "method": {"name": "r²SCAN", "program": "dft", "known_error": "On alloys and other crystals with few anions or none in our tests, it missed measured formation enthalpies by 0.05 eV per atom and volumes by 1.5% on average. Its competing phases and elements may have used any of our builds. Put on one zero, their energies agreed within 0.13 meV per atom in nine of ten, but about one magnetic run in fifty ended in another state."}, "notes": ["The hull is built from a list of measured and predicted phases of these elements, in the same method. Most of those were relaxed by a learned potential and then loosely by DFT, which in a few left the potential's cell as it was.", "In our tests the cohesive energies of 22 transition metals missed by 0.4 eV per atom on average, and a compound carries its elements' errors in proportion.", "The states at the Fermi level are averaged over about 0.1 eV.", "A label such as La1 counts that element's sites, in the structure's order.", "The formation energy is relative to double hcp La, fcc Ag and α-Ga.", "Our list of phases has no other structure of this formula, so none was compared."], "structure": {"cell": {"a": 19.037, "b": 5.278, "c": 7.428, "beta": 110.75}, "sites": [["La", "4i", 0.0859, 0, 0.4628], ["La", "4i", 0.1698, 0, 0.9937], ["La", "4i", 0.3058, 0, 0.6708], ["La", "4i", 0.4809, 0, 0.2245], ["Ag", "4i", 0.3273, 0, 0.2804], ["Ga", "2a", 0, 0, 0]], "relaxed_in": "r²SCAN", "before_relaxation": {"source": "a calculated one from the Alexandria database", "space_group": "C2/m", "cell": {"a": 18.9, "b": 5.297, "c": 7.443, "beta": 110.4}, "sites": [["La", "4i", 0.0871, 0, 0.4606], ["La", "4i", 0.1687, 0, 0.987], ["La", "4i", 0.3053, 0, 0.682], ["La", "4i", 0.4807, 0, 0.2242], ["Ag", "4i", 0.326, 0, 0.2879], ["Ga", "2a", 0, 0, 0]]}}, "values": {"formation_energy_eV_per_atom": -0.217, "energy_above_hull_meV_per_atom": 20, "cohesive_energy_eV_per_atom": 3.86, "band_gap_eV": 0.0, "states_at_fermi_level_per_eV_per_atom": 0.9, "unenhanced_sommerfeld_coefficient_mJ_per_K2_per_mol_of_atoms": 2.11, "density_g_per_cm3": 6.65, "volume_Å3_per_atom": 31.72, "magnetic_order": "none", "dimensions_of_bonding": 3, "is_polar": false, "nearest_neighbours_Å": {"La–Ag": 3.0, "La–Ga": 3.21}, "neighbours": {"La1": "1 Ga at 3.24 Å, 2 Ag at 3.33 Å and 9 La at 3.40 to 4.01 Å", "La2": "3 Ag (1 at 3.00 and 2 at 3.35 Å), 1 Ga at 3.25 Å and 8 La at 3.55 to 4.11 Å", "La3": "3 Ag (1 at 3.07 and 2 at 3.76 Å) and 8 La at 3.55 to 3.92 Å", "La4": "1 Ag at 3.10 Å, 2 Ga at 3.21 Å and 9 La at 3.40 to 4.01 Å", "Ag": "9 La (7 at 3.00 to 3.35 and 2 at 3.76 Å)", "Ga": "8 La (4 at 3.21, 2 at 3.24 and 2 at 3.25 Å) [cube]"}, "lowest_mixture_of_other_formulas": [{"formula": "La2Ag", "space_group": "Pnma", "share_of_atoms": 0.545, "formation_energy_eV_per_atom": -0.181, "structure_is_by_analogy": true}, {"formula": "La3Ga", "space_group": "P2_1/c", "share_of_atoms": 0.364, "formation_energy_eV_per_atom": -0.38, "structure_is_from": "our own calculations"}, {"formula": "La", "share_of_atoms": 0.091}], "energy_above_that_mixture_meV_per_atom": 20}, "notes_on_the_results": {"notes": ["DFT reaches this structure both by itself and after a learned potential has taken the relaxation's first steps. No distortion of lower symmetry was looked for, except any that an order of spins or orbitals brings, so the crystal may be unstable against one.", "No lower state came from starting with parallel or opposed spins."]}, "run_times": {"relaxation_and_ground_state": ["The learned potential PET-MAD, first guess at the structure, which DFT may not use (11 atoms): 12 s on 4 vCPUs (AMD EPYC).", "r²SCAN single point, 3 runs (11 atoms): from 18 s (96 k-points, light settings) to 68 s (36 k-points, spin-polarised) on 4 vCPUs (AMD EPYC), summing to 2.4 min.", "r²SCAN single point, 22 runs (11 atoms): from 14 s to 28 s (both of those: 96 k-points, spin-polarised, light settings) on 16 vCPUs (AMD EPYC), summing to 7.2 min.", "r²SCAN relaxation, 3 runs (11 atoms): from 14 s (48 k-points, 5 steps) to 35 s (144 k-points, 9 steps) on 16 vCPUs (AMD EPYC), summing to 67 s.", "r²SCAN single point with band energies (11 atoms, 144 k-points, bands at 204 k-points): 39 s on 16 vCPUs (AMD EPYC).", "Together these used 2.6 vCPU-hours."]}}